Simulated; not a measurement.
{"formula": "K4SnO4", "space_group": "P-1", "property": "point defect", "of": {"defect": "Er on K's site", "site": ["K", "2i", 0.2746, 0.0112, 0.9409]}, "method": {"name": "r²SCAN supercell at one k-point, searched from several starting structures in PBEsol, corrected for its size, and set against HSE06's band edges, with the 4f electrons of Er held in the core, as many as Er³⁺ has", "program": "VASP 6.6.1, with our DFT code for the band edges and the permittivity, and pydefect 0.10.1 for the correction", "known_error": "This sort of defect wasn't checked systematically, but donors' levels deeper than 0.1 eV were 0.4 eV from measured ones on average, and anion vacancies' 0.6 eV; any level at which the 4f shell of Er gains or loses an electron is missing, and so is any charge that needs one; formation energies were 0.5 eV off for Schottky and Frenkel pairs, nearly all in halides, and a like calculation of neutral oxygen vacancies was 0.8 eV off."}, "notes": ["The 4f electrons of Er are held in the core, so any band edge, level or trapping that they would bring is left out.", "The remaining notes are on the crystal's structure and ground state.", "The gap in r²SCAN is typically 20 to 30% too narrow, by our tests."], "caution": "Some of these results are doubtful; see the notes after them.", "values": {"host_band_gap_eV": 4.01, "stable_charges": [2, 1], "further_charges_may_be_stable": true, "transition_levels": [{"charges": "+2/+1", "above_valence_band_eV": null, "below_conduction_band_eV": null}], "formation_energy_with_fermi_level_at_valence_band_top_eV": {"+2": -3.88, "+1": null}, "formation_energy_with_fermi_level_in_mid_gap_eV": 0.13, "growth_for_these_energies": {"favours_the_defect": "most", "chemical_potentials_from_elements_at_0_K_eV": {"Er": -5.58, "K": -0.56}, "in_equilibrium_with": ["solid KErO₂ from the Materials Project", "solid K₂SnO₂ (structure by analogy)"]}, "unpaired_electrons_outside_4f_shells": {"+2": 0, "+1": 1}}, "structure": {"cell": {"a": 6.502, "b": 6.516, "c": 9.736, "alpha": 71.77, "beta": 79.76, "gamma": 67.15}, "sites": [["K", "2i", 0.2224, 0.4604, 0.1157], ["K", "2i", 0.2417, 0.2622, 0.5258], ["K", "2i", 0.2573, 0.9129, 0.3314], ["K", "2i", 0.2746, 0.0112, 0.9409], ["Sn", "2i", 0.2785, 0.6549, 0.7467], ["O", "2i", 0.0327, 0.7964, 0.8787], ["O", "2i", 0.1324, 0.66, 0.585], ["O", "2i", 0.4641, 0.3419, 0.8544], ["O", "2i", 0.4679, 0.8468, 0.6921]], "relaxed_in": "r²SCAN", "starting_structure": "a measured one from the Crystallography Open Database"}, "ground_state": {"method": "r²SCAN", "program": "our DFT code", "energy_above_hull_meV_per_atom": 0, "magnetic_order": "none"}, "notes_on_the_results": {"notes": ["Charges from +2 to 0 were calculated, in a supercell of 54 atoms whose images lie 10.7 Å apart. There, at one mean-value k-point, away from Γ, VASP relaxed 13 defect structures with PBEsol, and then, with r²SCAN, the best at each charge that the defect held. A relaxation stops, often at its first step in the second functional, once it is predicted to gain under 4 meV more in the first or 8 meV in the second, and that gain is counted. One that runs out of steps may have up to 50 meV left. The size correction (after Kumagai and Oba) uses a static permittivity of 6.7 to 8.1 by axis. Of three sites it is on the one that is lowest at a charge of +2, by 0.23 and 0.23 eV in PBEsol. Its other charges were started only there, and on another site its levels may differ. Of the four sites that K has, only three were calculated.", "Aligned by the mean electrostatic potential, HSE06's valence-band top lies 0.77 eV below r²SCAN's, and its conduction-band bottom 0.29 eV above r²SCAN's, whose gap is 2.96 eV with the supercell's settings. These values leave out spin–orbit coupling, which hardly changes the ground state's gap. Unless it is said below, a deep level stays put while those edges move, so its depth changes by that edge's shift.", "It isn't known whether the defect can turn negative.", "At a charge of +2, it has 5 O at 2.19 to 2.37 Å, where K had 5 O at 2.61 to 2.84 Å, and 2 O atoms have moved 0.6 to 0.7 Å towards the defect's site. At a charge of +1 the defect has the localised electron. 28% of its orbital is on one Sn, with 51% in all on three O nearby. The Sn's 4 bonds to O, of 1.95 to 2.02 Å, lengthen by between 0.06 and 0.14 Å. The Sn moves 0.34 Å relative to those neighbours.", "At a charge of 0 it or the atoms near it can rearrange, but the best such structure that was found misses being stable by 0.26 eV where it comes nearest: it has 5 O at 2.08 to 2.41 Å, where K had 5 O at 2.61 to 2.84 Å, and one O atom has moved 1.0 Å towards the defect's site.", "The following capture's numbers are only for information, and aren't settled, since the energy of one of its two charges isn't. At a charge of +1 the defect can capture a hole from the valence-band top, which frees 2.50 eV. The atoms then move, by 4.9 amu^½ Å in mass-weighted distance, and give 1.60 eV to phonons, so the emission peaks at 0.90 eV. Of that relaxation, 0.43 eV is the correction for the cell's size, mostly for the ions' polarisation beyond it. The motion and its forces are only those within the cell. By the forces that set off that motion, the phonons' mean energy is 43 meV, and so the Huang–Rhys factor is 37. That makes the band 0.62 eV wide at half its height in the cold, and 0.75 eV at 300 K. The two states' parabolas cross 0.13 eV up, which is the classical barrier to capture without light. Any error in HSE06's gap passes into these energies.", "These further numbers aren't settled. By r²SCAN's own states, at +2, +1 and 0, without the trapped one, (+1/0) lies 0.58 eV below the conduction-band bottom.", "At a charge of +1 the electron is loosely trapped. In our tests such ones came out up to 1.1 eV deeper than in HSE06, so that charge's energy and levels aren't settled. Whether a charge more negative than +1 is stable isn't known, since that turns on an energy that this method can't give.", "These numbers aren't settled, and are only for information. With the Fermi level at the valence-band top, the formation energy came out at −1.38 eV at a charge of +1 and 2.51 eV or less at 0. A bound isn't a run's energy, but that of the next charge with a weakly bound carrier added. A localised carrier's energy is from an orbital of the distorted cell without it, and moves with its band edge from r²SCAN to HSE06. Counted from the valence-band top, the runs put the level (+2/+1) at 2.50 eV.", "O₂ is taken as no richer than at 1000 K and 1 bar, and all else is at 0 K. With the Fermi level less than 1.94 eV above the valence-band top its energy is below zero, so it would form until it had pushed the Fermi level back.", "Only the nearest neighbours are listed, so longer bonds may be left out. HSE06 often makes so wide a gap too narrow, by a few tenths of an eV or, in the widest, by over 2 eV, so levels may lie further from one edge or both than is given, and one just inside the true gap may be missed. The edges' error also passes into the formation energies of charged states, and of those with a shallow or localised carrier."]}, "run_times": {"this_property": ["Our DFT code, r²SCAN single point (18 atoms, 32 k-points): 11 s on 4 vCPUs (AMD EPYC 9R14).", "Our DFT code, HSE06 single point with band energies (18 atoms, 32 k-points, bands at 1 k-point): 6.8 min on 16 vCPUs (AMD EPYC).", "Our DFT code, r²SCAN single point with band energies (18 atoms, 60 k-points, bands at 4 k-points): 9 s on 16 vCPUs (AMD EPYC).", "Our DFT code, r²SCAN DFPT Γ-point phonons, permittivity and Born charges with their ground state (18 atoms, 32 k-points, further k-points of its own for the field's response): 52 s on 16 vCPUs (AMD EPYC).", "pydefect, finite-size charge corrections, 16 runs: 2 to 3 s each on 4 vCPUs (Intel Xeon), summing to 33 s.", "Its runs, timed or not, include those on the perfect crystal, and any on an element, but not those behind its hull of competing phases."]}}